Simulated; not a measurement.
{"subject": "A step of wet etching: the Ge–Ge bond of Ge(OH)₃–GeH₃, attacked in water by NH₂O⁻, with 3 further water molecules", "context": "The cluster is a free molecule that stands for one site of germanium, with no lattice to hold it. The etchant is met in alkalis with hydroxylamine. Clusters and etchants are crossed systematically, so this needn't be a workable etch, and one step's rate isn't a film's etch rate.", "cluster_smiles": "[OH][Ge:1]([OH])([OH])[GeH3:2]", "etchant_smiles": "[O-:3]N", "numbered_atoms": "1 is the centre, 2 leaves it, and 3 or an atom like it attacks. Protons on N, O, S and halogens are free to move, so the names are of the starting forms.", "total_charge": -1, "method": {"search": "A learned potential (OrbMol-v2), with a correction for the solvent that we fitted to DFT, searched at random for the complexes, intermediates and saddles, with protons passing directly or by way of the other molecules. It kept only paths on which the named etchant breaks the named bond, though a water may bind the centre too, and which leave the cluster's other bonds whole. So an attack by another of the molecules, on another bond or on a capping group may be faster. Most of that search ran on a quicker network that we taught to copy the potential, which then refined the lowest. All structures are closed shells, so no path by way of radicals, or of the solid's own electrons and holes, was searched.", "structures_and_vibrations": "B3LYP-D4 in PySCF, in a C-PCM continuum of water with SMD's radii (but at least 2 Å for metals), then converged the lowest candidates, followed each saddle downhill to both its ends by relaxations in short steps, and gave the vibrations, by differences of its forces. Its basis is def2-SVP on H to F, and def2-TZVP on heavier atoms without the main groups' f functions, with diffuse functions on N, chalcogens and halogens. Every structure, vibration and energy here is from DFT or beyond. ", "energies": "Final energies are single points by PySCF, in the def2-TZVPD basis with density fitting, in SMD's continuum of water at 25 °C, with SMD18's radii for Br and I and at least 2 Å for each metal. Elements past Kr have def2's scalar-relativistic core potentials, and there is no other relativity, no spin–orbit coupling and no counterpoise correction. The second continuum is C-PCM, with 1.2 times the van der Waals radii (1.32 Å for H, and at least 2.4 Å for metals) and no surface tensions. The values in a vacuum are on the same structures. There most ions with two or more negative charges don't bind their last electrons, which only the basis holds in. CCSD(T) is a composite estimate of its basis limit in a vacuum, with ωB97M-V's solvation energy added: Hartree–Fock in quadruple zeta, MP2's correlation extrapolated from triple and quadruple zeta (both by PySCF), and Psi4's DLPNO-CCSD(T) less its local MP2 in triple zeta, with its normal cut-offs, but for a tight one on pairs and looser ones on triples. The bases are jun-cc-pV(n+d)Z for H, B to F and Al to Cl, cc-pwCVnZ for the d block, and aug-cc-pwCVnZ less its highest diffuse shell for the heavier p block, with core potentials from Cu on. The d block's outer cores and the heavier p block's d shells are correlated, and other cores are frozen. On 14 small reactions of ours, the local approximation was 0.014 eV (0.6% of their mean size) from canonical CCSD(T) on average, and at most 0.04 eV (3%), and bound every complex a little too weakly.", "charges_and_bond_orders": "Charges, Wiberg's bond orders (both in intrinsic atomic orbitals) and frontier levels are ωB97M-V's in SMD. Atoms are numbered by their lines in that point's own structure, and angles are in degrees.", "free_energies": "A free energy adds to each method's energy the zero-point and thermal terms of a rigid rotor and harmonic oscillator, with Grimme's free-rotor entropy for soft modes, at 1 mol/L. Each state is the lowest arrangement that was found for it, with no symmetry number or entropy of conformers, so values are for one bond. Changes of conformer and of hydrogen bonds, the moves of protons away from an intermediate's centre or within the reactants' and products' complexes, and a metal's uptake of water are all taken to be fast.", "barriers_and_rates": "The barrier is the largest rise in free energy along the path, from the separate reactants, their complex, or any intermediate that is reached before that rise's top. B3LYP-D4, with estimated thermal terms, judges which minima off the path are so reached. But where such a minimum seemed deep enough to raise the barrier, and its way in lay within about 30 kJ/mol of that top, ωB97M-V at 25 °C settles it for all methods. Every method's barrier is along the path that is lowest by ωB97M-V, which needn't be its own lowest. Rates are Eyring's, with no tunnelling or recrossing. The continuum is that of pure water at 25 °C at every temperature, which is a rough stand-in for a hot or concentrated bath, and its own entropy is counted in the energy. Bringing molecules together costs a gas's entropy here, so a barrier from the separate reactants probably grows too fast with temperature, by roughly 15 kJ/mol in 100 K, and these rates give no reliable activation energy."}, "known_errors": "These calculations missed their check against measurements, in every method. On 31 measured rates of molecules in water, ωB97M-V's barriers are 13 kJ/mol (17%) off on average, which is over a hundredfold in rate. It orders 49 of 53 clearly different pairs of molecules' rates rightly, but its differences are about as far off as the measured ones are large. Against 19 etch rates of Si, Ge and their compounds, each taken as one site's barrier, it's 27 kJ/mol (30%) off, and orders only 16 of 21 clear pairs rightly, so it doesn't predict selectivities. Its 22 activation energies are 30 kJ/mol (51%) too low on average. No molecule tested an oxidation, fluoride's attack on Si, or any bond of Si or Ge but Si–O, and nothing tested HfO₂, ZrO₂, a low-k film or any III–V compound but AlN. For bonds of Ge, ωB97M-V rightly makes SiGe slower than Si in TMAH, but with a barrier 40 kJ/mol (46%) too high. That of Ge in H₂O₂ is 57 (83%) too high, which wrongly makes it slower than Si there, though it really etches far faster. In our own tests, three new searches in place of the one, with an earlier and less thorough way of following them up, moved 102 barriers by 4 kJ/mol (6%) on average, 13 of them by over 10, and by at most 26. Converging and vibrating the structures again in a triple-zeta basis on every atom moved 21 smaller cases' barriers by 1.2 kJ/mol (1.4%) on average, and by at most 4. The forces leave out the grid's response. Adding it, on a finer grid, moved 34 structures' free energies by 0.3 kJ/mol on average (0.4% of a typical barrier), and by at most 3.", "separate_reactants": {"about": "The zero of every level is the cluster alone at 1 mol/L, and the etchant together with its waters at 1 mol/L, each in the continuum. The etchant's waters are arranged as in a further search, for forms with fewer hydrogen bonds, whose softer vibrations lower the free energy. ", "cluster": {"centre": "Ge2", "centre's_charge": 1.37, "centre's_neighbours": [{"atoms": "Ge2–Ge5", "group": "GeH₃, which leaves", "length_ang": 2.442, "bond_order": 0.9, "charge": 0.26}, {"atoms": "Ge2–O1", "group": "OH", "length_ang": 1.804, "bond_order": 0.75, "charge": -0.89, "hydrogen_bonds_accepted": 0, "angle_from_the_leaving_atom": 117}, {"atoms": "Ge2–O3", "group": "OH", "length_ang": 1.799, "bond_order": 0.76, "charge": -0.88, "hydrogen_bonds_accepted": 0, "angle_from_the_leaving_atom": 117}, {"atoms": "Ge2–O4", "group": "OH", "length_ang": 1.813, "bond_order": 0.73, "charge": -0.89, "hydrogen_bonds_accepted": 0, "angle_from_the_leaving_atom": 114}], "highest_filled_eV": -9.989, "lowest_empty_eV": 0.733}, "etchant_with_its_waters": {"molecules": "H₂NO⁻ + 3 H₂O", "highest_filled_eV": -8.154, "imaginary_modes_counted_as_real_per_cm": ["20i"]}}, "mechanism": "associative: the centre takes a new group, and the bond breaks afterwards", "lowest_path_found": [{"point": "the reactants' complex", "molecules": "Ge₂H₅O₃⁻ + H₃NO + 3 H₂O", "free_energy_at_25_C_kJ_per_mol": {"ωB97M-V": 2.8, "PBE0-D3(BJ)": -3.8, "r²SCAN-D4": -4.8, "LC-ωPBE-D3(BJ)": 2.7, "ωB97M-V in C-PCM": -10.3}, "energy_without_thermal_terms_by_ωB97M-V_kJ_per_mol": -74.2, "centre": "Ge2", "centre's_charge": 1.32, "centre's_neighbours": [{"atoms": "Ge2–Ge5", "group": "GeH₃, which leaves", "length_ang": 2.438, "bond_order": 0.9, "charge": 0.21}, {"atoms": "Ge2–O1", "group": "O", "length_ang": 1.758, "bond_order": 0.89, "charge": -0.97, "hydrogen_bonds_accepted": 3, "angle_from_the_leaving_atom": 115}, {"atoms": "Ge2–O3", "group": "OH", "length_ang": 1.823, "bond_order": 0.7, "charge": -0.93, "hydrogen_bonds_accepted": 0, "angle_from_the_leaving_atom": 111}, {"atoms": "Ge2–O4", "group": "OH", "length_ang": 1.808, "bond_order": 0.76, "charge": -0.93, "hydrogen_bonds_accepted": 0, "angle_from_the_leaving_atom": 111}]}, {"point": "saddle 1", "what": "Between the two ends of its descents, Ge2–O6 forms.", "unstable_mode_per_cm": "58i", "that_mode_mostly_changes": ["Ge2–O6"], "free_energy_at_25_C_kJ_per_mol": {"ωB97M-V": 25.0, "PBE0-D3(BJ)": 24.6, "r²SCAN-D4": 17.4, "LC-ωPBE-D3(BJ)": 28.7, "ωB97M-V in C-PCM": 15.8}, "energy_without_thermal_terms_by_ωB97M-V_kJ_per_mol": -57.9, "centre": "Ge2", "centre's_charge": 1.33, "centre's_neighbours": [{"atoms": "Ge2–Ge5", "group": "GeH₃, which leaves", "length_ang": 2.431, "bond_order": 0.91, "charge": 0.25}, {"atoms": "Ge2–O1", "group": "OH", "length_ang": 1.807, "bond_order": 0.75, "charge": -0.91, "hydrogen_bonds_accepted": 0, "angle_from_the_leaving_atom": 117}, {"atoms": "Ge2–O3", "group": "OH", "length_ang": 1.804, "bond_order": 0.74, "charge": -0.88, "hydrogen_bonds_accepted": 1, "angle_from_the_leaving_atom": 122}, {"atoms": "Ge2–O4", "group": "OH", "length_ang": 1.83, "bond_order": 0.71, "charge": -0.91, "hydrogen_bonds_accepted": 0, "angle_from_the_leaving_atom": 104}, {"atoms": "Ge2–O6", "group": "O(N)", "length_ang": 2.82, "bond_order": 0.1, "charge": -0.68, "hydrogen_bonds_accepted": 2, "angle_from_the_leaving_atom": 79}]}, {"point": "intermediate 1", "what": "an adduct", "molecules": "Ge₂H₈NO₄⁻ + 3 H₂O", "free_energy_at_25_C_kJ_per_mol": {"ωB97M-V": 3.1, "PBE0-D3(BJ)": 10.5, "r²SCAN-D4": 2.1, "LC-ωPBE-D3(BJ)": 10.9, "ωB97M-V in C-PCM": -5.3}, "energy_without_thermal_terms_by_ωB97M-V_kJ_per_mol": -76.5, "centre": "Ge2", "centre's_charge": 1.33, "centre's_neighbours": [{"atoms": "Ge2–Ge5", "group": "GeH₃, which leaves", "length_ang": 2.446, "bond_order": 0.88, "charge": 0.21}, {"atoms": "Ge2–O1", "group": "OH", "length_ang": 1.827, "bond_order": 0.72, "charge": -0.92, "hydrogen_bonds_accepted": 0, "angle_from_the_leaving_atom": 130}, {"atoms": "Ge2–O3", "group": "OH", "length_ang": 1.848, "bond_order": 0.66, "charge": -0.86, "hydrogen_bonds_accepted": 1, "angle_from_the_leaving_atom": 119}, {"atoms": "Ge2–O4", "group": "OH", "length_ang": 1.906, "bond_order": 0.59, "charge": -0.95, "hydrogen_bonds_accepted": 0, "angle_from_the_leaving_atom": 92}, {"atoms": "Ge2–O6", "group": "O(N)", "length_ang": 2.044, "bond_order": 0.41, "charge": -0.59, "hydrogen_bonds_accepted": 2, "angle_from_the_leaving_atom": 89}]}, {"point": "saddle 2", "what": "Between the two ends of its descents, Ge2–Ge5 breaks.", "unstable_mode_per_cm": "80i", "that_mode_mostly_changes": ["Ge2–Ge5"], "free_energy_at_25_C_kJ_per_mol": {"ωB97M-V": 79.9, "PBE0-D3(BJ)": 81.6, "r²SCAN-D4": 76.5, "LC-ωPBE-D3(BJ)": 100.0, "ωB97M-V in C-PCM": 57.8}, "energy_without_thermal_terms_by_ωB97M-V_kJ_per_mol": -1.9, "centre": "Ge2", "centre's_charge": 1.71, "centre's_neighbours": [{"atoms": "Ge2–Ge5", "group": "GeH₃, which leaves", "length_ang": 3.395, "bond_order": 0.16, "charge": -0.36}, {"atoms": "Ge2–O1", "group": "OH", "length_ang": 1.77, "bond_order": 0.8, "charge": -0.88, "hydrogen_bonds_accepted": 0, "angle_from_the_leaving_atom": 85}, {"atoms": "Ge2–O3", "group": "OH", "length_ang": 1.785, "bond_order": 0.77, "charge": -0.86, "hydrogen_bonds_accepted": 0, "angle_from_the_leaving_atom": 78}, {"atoms": "Ge2–O4", "group": "OH", "length_ang": 1.798, "bond_order": 0.73, "charge": -0.84, "hydrogen_bonds_accepted": 1, "angle_from_the_leaving_atom": 77}, {"atoms": "Ge2–O6", "group": "O(N)", "length_ang": 1.815, "bond_order": 0.68, "charge": -0.63, "hydrogen_bonds_accepted": 0, "angle_from_the_leaving_atom": 170}]}, {"point": "intermediate 2", "what": "an intermediate with the bond broken and a new group on the centre", "molecules": "GeH₅NO₄ + GeH₃⁻ + 3 H₂O", "free_energy_at_25_C_kJ_per_mol": {"ωB97M-V": 64.6, "PBE0-D3(BJ)": 66.6, "r²SCAN-D4": 61.1, "LC-ωPBE-D3(BJ)": 83.6, "ωB97M-V in C-PCM": 44.8}, "energy_without_thermal_terms_by_ωB97M-V_kJ_per_mol": -11.5, "centre": "Ge2", "centre's_charge": 1.76, "centre's_neighbours": [{"atoms": "Ge2–Ge5", "group": "GeH₃, which leaves", "length_ang": 4.136, "bond_order": 0, "charge": -0.38}, {"atoms": "Ge2–O1", "group": "OH", "length_ang": 1.767, "bond_order": 0.81, "charge": -0.88, "hydrogen_bonds_accepted": 0, "angle_from_the_leaving_atom": 155}, {"atoms": "Ge2–O3", "group": "OH", "length_ang": 1.77, "bond_order": 0.79, "charge": -0.89, "hydrogen_bonds_accepted": 0, "angle_from_the_leaving_atom": 51}, {"atoms": "Ge2–O4", "group": "OH", "length_ang": 1.758, "bond_order": 0.82, "charge": -0.89, "hydrogen_bonds_accepted": 0, "angle_from_the_leaving_atom": 96}, {"atoms": "Ge2–O6", "group": "O(N)", "length_ang": 1.822, "bond_order": 0.65, "charge": -0.59, "hydrogen_bonds_accepted": 1, "angle_from_the_leaving_atom": 71}]}, {"point": "saddle 3", "what": "Between the two ends of its descents, H12 moves from O3 to Ge5.", "unstable_mode_per_cm": "1363i", "that_mode_mostly_changes": ["O3–H12", "Ge5–H12"], "free_energy_at_25_C_kJ_per_mol": {"ωB97M-V": 87.1, "PBE0-D3(BJ)": 81.3, "r²SCAN-D4": 69.6, "LC-ωPBE-D3(BJ)": 97.1, "ωB97M-V in C-PCM": 64.0}, "energy_without_thermal_terms_by_ωB97M-V_kJ_per_mol": 23.3, "centre": "Ge2", "centre's_charge": 1.73, "centre's_neighbours": [{"atoms": "Ge2–Ge5", "group": "GeH₄, which leaves", "length_ang": 4.265, "bond_order": 0, "charge": -0.07}, {"atoms": "Ge2–O1", "group": "OH", "length_ang": 1.783, "bond_order": 0.77, "charge": -0.9, "hydrogen_bonds_accepted": 0, "angle_from_the_leaving_atom": 79}, {"atoms": "Ge2–O3", "group": "O", "length_ang": 1.743, "bond_order": 0.89, "charge": -0.94, "hydrogen_bonds_accepted": 2, "angle_from_the_leaving_atom": 38}, {"atoms": "Ge2–O4", "group": "OH", "length_ang": 1.771, "bond_order": 0.8, "charge": -0.9, "hydrogen_bonds_accepted": 0, "angle_from_the_leaving_atom": 143}, {"atoms": "Ge2–O6", "group": "O(N)", "length_ang": 1.829, "bond_order": 0.64, "charge": -0.64, "hydrogen_bonds_accepted": 0, "angle_from_the_leaving_atom": 110}], "other_changing_bonds": [{"atoms": "O3–H12", "length_ang": 1.278, "bond_order": 0.35}, {"atoms": "Ge5–H12", "length_ang": 1.808, "bond_order": 0.59}]}, {"point": "the products' complex", "molecules": "GeH₆NO₅⁻ + GeH₄ + 2 H₂O", "free_energy_at_25_C_kJ_per_mol": {"ωB97M-V": -15.7, "PBE0-D3(BJ)": 3.1, "r²SCAN-D4": -14.1, "LC-ωPBE-D3(BJ)": -8.5, "ωB97M-V in C-PCM": -22.7}, "energy_without_thermal_terms_by_ωB97M-V_kJ_per_mol": -89.2, "centre": "Ge2", "centre's_charge": 1.7, "centre's_neighbours": [{"atoms": "Ge2–Ge5", "group": "GeH₄, which leaves", "length_ang": 4.62, "bond_order": 0, "charge": 0.38}, {"atoms": "Ge2–O1", "group": "OH", "length_ang": 1.816, "bond_order": 0.72, "charge": -0.92, "hydrogen_bonds_accepted": 0}, {"atoms": "Ge2–O3", "group": "OH", "length_ang": 1.834, "bond_order": 0.65, "charge": -0.87, "hydrogen_bonds_accepted": 1}, {"atoms": "Ge2–O4", "group": "OH", "length_ang": 1.869, "bond_order": 0.62, "charge": -0.94, "hydrogen_bonds_accepted": 0}, {"atoms": "Ge2–O6", "group": "O(N)", "length_ang": 1.952, "bond_order": 0.5, "charge": -0.61, "hydrogen_bonds_accepted": 1}, {"atoms": "Ge2–O8", "group": "OH", "length_ang": 1.818, "bond_order": 0.69, "charge": -0.89, "hydrogen_bonds_accepted": 0}]}], "barrier": {"at_25_C_kJ_per_mol": {"ωB97M-V": 87.1, "PBE0-D3(BJ)": 85.3, "r²SCAN-D4": 81.3, "LC-ωPBE-D3(BJ)": 100.0, "ωB97M-V in C-PCM": 74.3}, "range_over_the_methods_kJ_per_mol": 25.7, "that_range_as_percent_of_ωB97M-V's_barrier": 30, "by_ωB97M-V_it_runs": "from the separate reactants to saddle 3", "its_parts_by_ωB97M-V_kJ_per_mol": {"energy_in_a_vacuum": -95.5, "the_continuum": 118.8, "zero_point_energy": 2.7, "thermal_enthalpy": -5.8, "minus_T_times_entropy": 66.8}, "the_same_rise_by_the_structures'_B3LYP-D4_kJ_per_mol": 91.3}, "rates": [{"celsius": 25, "barrier_by_ωB97M-V_kJ_per_mol": 87.1, "log10_of_the_rate_per_second_with_1_mol_per_L_of_etchant": {"ωB97M-V": -2.5, "PBE0-D3(BJ)": -2.2, "r²SCAN-D4": -1.5, "LC-ωPBE-D3(BJ)": -4.7, "ωB97M-V in C-PCM": -0.2}, "log10_of_the_dilute_rate_constant_from_the_separate_reactants_by_ωB97M-V_L_per_mol_s": -2.5}, {"celsius": 80, "barrier_by_ωB97M-V_kJ_per_mol": 98.9, "log10_of_the_rate_per_second_with_1_mol_per_L_of_etchant": {"ωB97M-V": -1.8, "PBE0-D3(BJ)": -1.0, "r²SCAN-D4": -0.3, "LC-ωPBE-D3(BJ)": -3.8, "ωB97M-V in C-PCM": 1.6}}], "net_reaction": {"about": "That bond's reaction with the neutral reagent, between separate molecules in the continuum with no explicit water, each at 1 mol/L but for water, which is pure. Against eight measured equilibria, ωB97M-V's net reactions are 28 kJ/mol (109%) too favourable for the four in which HF replaces a borate's OH, and 6 (47%) off on average for the rest.", "smiles": "NO + [OH][Ge]([OH])([OH])[GeH3] >> N[O][Ge]([OH])([OH])[OH] + [GeH4]", "free_energy_at_25_C_kJ_per_mol": {"ωB97M-V": 4.5, "PBE0-D3(BJ)": 15.9, "r²SCAN-D4": 2.9, "LC-ωPBE-D3(BJ)": 6.9, "CCSD(T)": 5.8, "ωB97M-V in C-PCM": -4.6}, "energy_without_thermal_terms_by_ωB97M-V_kJ_per_mol": 9.4}, "starts_in_the_search": 8149, "series": ["Ge–GeH₃, with OH or GeH₃ on the centre, in which what changes is the number of GeH₃ groups on the centre", "Ge–GeH₃, with H or OH on the centre, in which what changes is the number of OH groups on the centre", "Ge–GeH₃, with OH or F on the centre, in which what changes is the number of F groups on the centre", "M(OH)₃–M′H₃, in which what changes is the elements M and M′", "Ge(OH)₃–GeH₃ with each etchant"], "structures_ang": {"the separate cluster": ["O -0.567 -2.142 0.263", "Ge 0.351 -0.594 0.139", "O 1.337 -0.820 1.627", "O 1.568 -0.811 -1.187", "Ge -0.968 1.454 -0.036", "H -1.269 -2.207 -0.403", "H 1.903 -0.053 1.808", "H 1.298 -0.361 -2.004", "H -2.002 1.441 1.099", "H -1.651 1.455 -1.410", "H -0.002 2.638 0.104"], "the reactants' complex": ["O -0.063 -0.642 -0.516", "Ge 0.064 0.268 0.982", "O 1.817 0.639 1.319", "O -0.352 -0.835 2.353", "Ge -1.271 2.305 1.062", "O -0.082 -3.212 -0.189", "N -0.313 -3.373 1.210", "O 2.637 2.209 -0.857", "O -2.463 -0.311 -1.624", "O 1.192 0.557 -2.470", "H -0.060 -2.203 -0.331", "H 2.179 1.218 0.609", "H -0.356 -1.778 2.014", "H -1.247 2.920 2.474", "H -0.697 3.324 0.059", "H -2.728 1.987 0.673", "H -1.176 -3.919 1.299", "H 0.439 -3.977 1.557", "H 3.571 2.105 -1.092", "H 2.142 1.651 -1.514", "H -1.563 -0.436 -1.196", "H -2.872 0.400 -1.109", "H 0.515 1.024 -2.980", "H 0.685 0.079 -1.732"], "saddle 1": ["O 2.563 -0.103 0.365", "Ge 1.220 0.132 -0.821", "O 0.402 -1.456 -1.073", "O 2.157 0.258 -2.388", "Ge -0.005 2.229 -0.710", "O -0.425 -0.304 1.428", "N -0.372 -1.734 1.411", "O -2.037 -1.068 -2.251", "O -2.789 0.068 0.291", "O 1.511 0.511 2.861", "H 2.286 0.138 1.281", "H 0.075 -1.781 -0.157", "H 2.578 -0.584 -2.621", "H -0.373 2.554 0.744", "H 0.916 3.328 -1.274", "H -1.266 2.123 -1.580", "H -1.275 -2.089 1.744", "H 0.316 -2.036 2.110", "H -1.922 -0.369 -2.912", "H -1.127 -1.221 -1.888", "H -1.890 -0.014 0.731", "H -2.636 -0.280 -0.611", "H 0.666 0.224 2.345", "H 1.428 1.469 2.976"], "intermediate 1": ["O -1.086 1.725 1.673", "Ge -0.564 0.030 1.236", "O 1.148 -0.291 1.854", "O -1.415 -0.684 2.786", "Ge -1.641 -1.616 -0.217", "O 0.310 0.850 -0.420", "N 0.863 2.153 -0.186", "O 1.804 -0.544 -2.105", "O 2.519 -2.038 0.180", "O -1.614 1.436 -2.250", "H -0.506 2.309 1.131", "H 1.086 -0.689 2.737", "H -1.346 -0.070 3.533", "H -0.915 -1.780 -1.563", "H -1.668 -2.980 0.502", "H -3.097 -1.188 -0.490", "H 1.861 2.020 0.008", "H 0.816 2.643 -1.085", "H 1.189 -1.049 -2.659", "H 1.213 -0.019 -1.489", "H 2.340 -1.615 -0.688", "H 2.049 -1.447 0.814", "H -2.406 1.658 -1.738", "H -0.941 1.185 -1.565"], "saddle 2": ["O -0.458 0.706 -1.327", "Ge -0.379 -1.014 -0.915", "O -1.610 -2.063 -1.670", "O 0.159 -1.409 0.754", "Ge -3.128 -0.360 0.968", "O 0.980 -1.659 -1.930", "N 2.250 -1.021 -1.741", "O 2.844 1.385 -0.440", "O 1.453 0.881 1.870", "O -0.656 2.324 0.853", "H -0.572 1.300 -0.536", "H -2.445 -1.943 -1.182", "H -0.640 -1.350 1.315", "H -3.060 1.100 1.622", "H -4.469 -0.088 0.151", "H -3.837 -1.046 2.219", "H 2.855 -1.741 -1.330", "H 2.606 -0.873 -2.690", "H 2.580 0.539 -0.899", "H 1.068 0.025 1.587", "H 2.046 1.115 1.115", "H 0.076 1.869 1.340", "H 3.811 1.348 -0.383", "H -1.475 1.976 1.251"], "intermediate 2": ["O 1.818 -0.845 -2.548", "Ge 0.659 -0.038 -1.485", "O 1.422 1.409 -0.810", "O -0.795 0.210 -2.441", "Ge -0.513 2.281 1.732", "O 0.160 -1.125 -0.111", "N 1.198 -1.349 0.862", "O 3.575 -1.723 -0.597", "O -2.838 0.995 -0.862", "O -2.460 -1.255 0.674", "H 2.576 -1.178 -2.004", "H 0.904 1.743 -0.011", "H -1.551 0.559 -1.888", "H -1.070 1.144 2.709", "H -1.969 2.701 1.195", "H -0.469 3.420 2.853", "H 1.063 -0.628 1.581", "H 0.934 -2.238 1.298", "H 2.832 -1.583 0.052", "H 4.237 -1.052 -0.369", "H -2.832 0.187 -0.292", "H -2.541 1.703 -0.260", "H -2.837 -2.064 0.296", "H -1.506 -1.277 0.425"], "saddle 3": ["O 0.446 1.028 2.232", "Ge 0.105 1.184 0.489", "O 0.651 -0.164 -0.472", "O 0.785 2.763 0.061", "Ge 1.026 -2.972 0.749", "O -1.695 1.423 0.268", "N -2.468 0.265 0.641", "O -1.345 -1.010 2.867", "O 1.121 2.976 -2.634", "O 1.017 0.288 -3.066", "H -0.081 0.282 2.610", "H 0.802 -1.313 0.064", "H 0.923 2.863 -0.919", "H 0.753 -4.218 -0.173", "H 2.430 -3.355 1.343", "H 0.104 -3.343 1.977", "H -3.364 0.655 0.948", "H -2.667 -0.235 -0.233", "H -1.814 -0.671 2.055", "H -0.909 -1.830 2.577", "H 2.009 3.285 -2.868", "H 1.106 2.015 -2.884", "H 0.854 0.065 -2.103", "H 0.210 0.018 -3.529"], "the products' complex": ["O 2.244 0.451 1.548", "Ge 0.442 0.675 1.528", "O -0.150 2.372 1.163", "O 0.367 0.867 3.385", "Ge 0.345 -3.091 -1.147", "O 0.427 0.299 -0.388", "N 1.659 0.535 -1.066", "O -0.852 -0.593 1.679", "O -2.552 2.353 -0.274", "O -1.741 0.185 -1.893", "H 2.497 0.456 0.593", "H -0.287 2.846 1.999", "H 1.125 1.382 3.697", "H 1.329 -2.843 0.008", "H -1.080 -2.714 -0.704", "H 0.750 -2.242 -2.364", "H 1.766 -0.241 -1.726", "H 1.529 1.377 -1.636", "H -1.025 -0.990 0.812", "H -2.142 -0.679 -1.720", "H -2.400 1.590 -0.873", "H -1.723 2.395 0.254", "H -0.905 0.189 -1.342", "H 0.376 -4.582 -1.535"]}, "run_times": ["search by a learned potential (OrbMol-v2) plus a model of solvation (24 atoms): 729 s on 32 vCPUs (Intel Xeon).", "convergence of saddles, with the descents to their ends, by B3LYP-D4 in C-PCM water, in PySCF, 4 runs (24 atoms): 627 to 3,571 s each on 8 vCPUs (AMD EPYC, Intel Xeon).", "relaxation of the lowest candidates by B3LYP-D4 in C-PCM water, in PySCF, 4 runs (24 atoms): 427 to 620 s each on 8 vCPUs (AMD EPYC).", "vibrations by B3LYP-D4 in C-PCM water, in PySCF, 7 runs (24 atoms): 835 to 1,784 s each on 16 vCPUs (AMD EPYC, Intel Xeon).", "def2-TZVPD single points in PySCF, in four functionals in SMD water, and in ωB97M-V also in C-PCM and a vacuum, 14 runs (5 to 24 atoms): 25 to 1,218 s each on 4 vCPUs (AMD EPYC, Intel Xeon).", "search by a learned potential (OrbMol-v2) plus a model of solvation, 3 runs (11 to 13 atoms): 79 to 217 s each on 16 vCPUs (AMD EPYC).", "relaxation of the lowest candidates by B3LYP-D4 in C-PCM water, in PySCF, 5 runs (5 to 13 atoms): 22 to 147 s each on 4 vCPUs (AMD EPYC).", "vibrations by B3LYP-D4 in C-PCM water, in PySCF, 5 runs (5 to 13 atoms): 15 to 210 s each on 4 vCPUs (AMD EPYC).", "search by a learned potential (OrbMol-v2) plus a model of solvation, 2 runs (5 atoms): 15 to 72 s each on 4 vCPUs (AMD EPYC)."]}